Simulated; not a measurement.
{"formula": "NaCu2RuCl8", "space_group": "P-1", "property": "Mössbauer parameters", "of": {"nucleus": "99Ru"}, "method": {"name": "r²SCAN+rVV10", "program": "dft", "known_error": "In our tests its isomer shifts missed 11 measured ones by 0.06 mm/s on average, of a range of 1.9."}, "notes": ["The hyperfine field rests on the calculated magnetic order, leaves out its orbital and dipolar parts, which can be as large, and isn't given as a value. In our tests on two oxides, with parallel spins, it was 0.9 and 2.9 times the measured one.", "The isomer shift is against Ru metal, from the density at the nucleus by a straight line that is fitted to the measured shifts of 11 sites. Four of those are complex ions, which we calculated in salts of our own choice. We haven't compared this nucleus's calculated couplings with measured ones.", "The gradients are those of the magnetic state, whose order, uneven filling of the orbitals or slight distortion can give a site a gradient or an asymmetry that the structure's symmetry forbids.", "The gradient at Ru depends on how its open d shell is filled, which spin–orbit coupling, left out here, can change. In our tests on four salts of Fe with nearly degenerate d orbitals, the splittings were mostly 1.6 to 3 times too large.", "The remaining notes are on the crystal's structure and ground state.", "r²SCAN+U+rVV10 can choose the wrong magnetic order, or give one to a crystal that really has none.", "Where Cu is beyond divalent, the gap and the moments can be false: r²SCAN with a U gave both to LaCuO₃, whose films are paramagnetic metals (Wang et al., arXiv:2504.07369, 2025)."], "caution": "The crystal's structure or ground state is in some doubt; see the notes after the results.", "structure": {"cell": {"a": 5.952, "b": 6.264, "c": 7.81, "alpha": 70.08, "beta": 88.99, "gamma": 76.58}, "sites": [["Na", "1a", 0, 0, 0], ["Cu", "2i", 0.4694, 0.335, 0.1867], ["Ru", "1b", 0, 0, 0.5], ["Cl", "2i", 0.086, 0.261, 0.2196], ["Cl", "2i", 0.115, 0.2146, 0.6524], ["Cl", "2i", 0.3773, 0.7675, 0.5284], ["Cl", "2i", 0.4504, 0.7288, 0.0755]], "relaxed_in": "r²SCAN+U+rVV10 (U = 3 eV on Cu)", "starting_structure": "a calculated one from the Alexandria database"}, "values": {"sites": {"Ru": {"isomer_shift_mm_per_s": -0.41, "quadrupole_coupling_mm_per_s": 0.94, "Vzz_1e21_V_per_m2": 12.2, "asymmetry": 0.46, "Vzz_axis": "at 28° to its shortest bond (to Cl)", "contact_hyperfine_field_T": null}}}, "ground_state": {"method": "r²SCAN+U+rVV10", "program": "dft", "energy_above_hull_meV_per_atom": 43, "magnetic_order": "antiferromagnetic"}, "notes_on_the_results": {"notes": ["The parameters are for atoms at rest. Velocities are for the γ ray of 89.4 keV. They are calculated without the U, on the structure and in the magnetic order that r²SCAN+U+rVV10 gave. The coupling is eQVzz, for the excited level's tabulated quadrupole moment Q of +231 mb (Stone, IAEA, INDC(NDS)-0833, 2021).", "At Ru the calculation gives a contact hyperfine field of size 30.2 T.", "By Löwdin's projections, Ru's d orbitals hold 6.59 electrons, and dxy + dx²−y² − (dxz + dyz)/2 − dz² is +0.46, with z along the axis of Vzz. These counts move charge from anions to cations, so they compare only between sites with like neighbours, and to about 0.03 electron. A positive imbalance makes Vzz more positive, but uneven p orbitals, which aren't counted, often outweigh it.", "The remaining notes are on the crystal's structure and ground state.", "The electrons with a U may settle in several states, and this is the lowest that a search found in this cell.", "The crystal has moments on Ru, which has no U, and in our tests on such compounds so narrow a gap in r²SCAN+U+rVV10 was typically a seventh of HSE06's.", "The ground state leaves out spin–orbit coupling, which is strong on Ru, and can change or remove the moments, and with them the order and any gap."]}, "run_times": {"this_property": ["r²SCAN+rVV10 single point, 3 runs (24 atoms, spin-polarised): from 43 s (24 k-points) to 8.4 min (200 k-points) on 16 vCPUs, summing to 17 min.", "r²SCAN+rVV10 single point with electric field gradients, 2 runs (24 atoms, spin-polarised): 4.3 min (385 k-points) and 6.4 min (200 k-points) on 16 vCPUs.", "Together these used 7.4 vCPU-hours."]}}